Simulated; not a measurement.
{"formula": "MgCl2", "space_group": "P-3m1", "property": "Seebeck coefficient against doping and temperature", "of": {"carriers": "holes"}, "method": {"name": "Boltzmann equation at a constant relaxation time, on HSE06's bands with spin–orbit coupling, as our own script fitted them to its levels and r²SCAN's", "program": "The DFT code and BoltzTraP2 26.3.1", "known_error": "In our only tests with gaps over 1 eV in r²SCAN, on three oxides and TiCoSb, whose gaps reach 2.2 eV, it fell short of all 14 measured coefficients, typically by a third."}, "notes": ["BoltzTraP2 interpolated the bands from 115 k-points that symmetry leaves distinct, and misses further points near the edges by about 1 meV.", "Each mass is that of one parabolic band with as many holes and the same conductivity or Seebeck coefficient.", "The values without an axis are for grains of all orientations side by side.", "While one sign of carrier conducts, the coefficient depends on how the relaxation time changes with energy, and not on its length. The second set of values has scattering in proportion to the density of states, which in doped crystals missed measurements by more, nearly always falling short, and sometimes had the wrong sign.", "Doping only moves the Fermi level in the static crystal's bands, which is crude at 10²¹ per cm³. Phonon drag and polarons are left out, and whether the crystal can be so doped or so heated isn't calculated.", "The remaining notes are on the crystal's structure and ground state.", "The gap of a halide in r²SCAN+rVV10 is typically 25 to 35% too narrow, by our tests."], "caution": "Some of these results are doubtful; see the notes after them.", "values": {"net_doping_per_cm3": [1e+18, 1e+19, 1e+20, 1e+21], "seebeck_coefficient_microvolt_per_K": {"300 K": [604, 406, 213, 62], "600 K": [688, 490, 295, 122], "900 K": [752, 554, 358, 180]}, "seebeck_coefficient_with_scattering_by_density_of_states_microvolt_per_K": {"300 K": [562, 365, 176, 33], "600 K": [640, 442, 246, 67], "900 K": [687, 489, 291, 103]}, "seebeck_coefficient_by_axis_microvolt_per_K": {"a": {"300 K": [631, 433, 238, 80], "600 K": [724, 526, 330, 157], "900 K": [802, 604, 407, 228]}, "c": {"300 K": [596, 398, 206, 55], "600 K": [676, 477, 281, 104], "900 K": [728, 530, 333, 150]}}, "conductivity_over_relaxation_time_1e18_per_ohm_m_s": {"300 K": [0.019, 0.19, 1.8, 15], "600 K": [0.016, 0.16, 1.6, 14], "900 K": [0.014, 0.14, 1.3, 12]}, "conductivity_over_relaxation_time_by_axis_1e18_per_ohm_m_s": {"a": {"300 K": [0.0058, 0.059, 0.61, 6.8], "600 K": [0.0064, 0.064, 0.65, 6.7], "900 K": [0.0066, 0.066, 0.66, 6.7]}, "c": {"300 K": [0.044, 0.44, 4.2, 32], "600 K": [0.035, 0.35, 3.4, 27], "900 K": [0.027, 0.27, 2.7, 22]}}, "fermi_level_below_the_valence_band_top_eV": {"300 K": [-0.12, -0.06, 0.01, 0.14], "600 K": [-0.3, -0.18, -0.05, 0.11], "900 K": [-0.5, -0.32, -0.14, 0.07]}, "conductivity_mass_in_electron_masses": {"300 K": [1.5, 1.5, 1.6, 1.9], "600 K": [1.8, 1.8, 1.8, 2.1], "900 K": [2.1, 2.1, 2.1, 2.4]}, "seebeck_mass_in_electron_masses": {"300 K": [2.4, 2.3, 2.3, 2.1], "600 K": [2.3, 2.3, 2.3, 2.3], "900 K": [2.5, 2.5, 2.5, 2.7]}, "highest_power_factor_over_relaxation_time_1e10_W_per_m_K2_s": {"300 K": 9.0, "600 K": 21, "900 K": 38}, "doping_at_that_power_factor_per_cm3": {"300 K": 2e+20, "600 K": 6e+20, "900 K": 1e+21}, "seebeck_coefficient_at_that_power_factor_microvolt_per_K": {"300 K": 154, "600 K": 156, "900 K": 180}, "gap_of_these_bands_eV": 6.94}, "structure": {"cell": {"a": 3.622, "c": 5.83}, "sites": [["Mg", "1a", 0, 0, 0], ["Cl", "2d", "1/3", "2/3", 0.2347]], "relaxed_in": "r²SCAN+rVV10", "starting_structure": "a measured one from the Crystallography Open Database"}, "ground_state": {"method": "r²SCAN+rVV10", "program": "dft", "energy_above_hull_meV_per_atom": 0, "magnetic_order": "none"}, "notes_on_the_results": {"notes": ["The bands are r²SCAN's, corrected by a fit to HSE06's own levels at 65 k-points. Near the edges the fit misses a point that is left out of it by about 1 meV, on average.", "The bands have a gap of 6.94 eV, against a gap of 6.40 eV in r²SCAN with spin–orbit coupling.", "Within 0.3 eV of their top, the valence bands have maxima at Γ (one valley) and at Γ (one valley, 0.26 eV lower).", "The highest power factor is sought among the dopings of 10¹⁷ to 10²¹ per cm³ that give the coefficient the carriers' own sign, and leave the Fermi level within 0.5 eV of the gap. At 900 K it is still rising at one of those limits."]}, "run_times": {"this_property": ["r²SCAN single point, 2 runs (3 atoms): 4 s (196 k-points) and 6 s (700 k-points) on 4 vCPUs.", "r²SCAN single point with band energies, 2 runs (3 atoms, 196 k-points): 5 s (bands at 3 k-points) and 7 s (bands at 117 k-points) on 4 vCPUs (AMD EPYC).", "r²SCAN+SOC single point with band energies, 4 runs (3 atoms, 196 k-points): from 7 s (bands at 17 k-points) to 15 s (bands at 54 k-points) on 4 vCPUs (Intel Xeon), summing to 44 s.", "Gaussian-process model of a hybrid's correction to the bands, 3 runs: 1 s each on 4 vCPUs (AMD EPYC), summing to 3 s.", "HSE06+SOC single point with band energies, 2 runs (3 atoms, 100 k-points, light settings): 32 s (bands at 20 k-points) and 34 s (bands at 28 k-points) on 16 vCPUs (Intel Xeon).", "BoltzTraP2, band interpolation and Boltzmann transport (3 atoms, 6 bands, 115 irreducible k-points): 10 s on 4 vCPUs (AMD EPYC).", "BoltzTraP2, band interpolation and search for valleys (3 atoms, 6 bands, 115 irreducible k-points): 4 s on 4 vCPUs (AMD EPYC).", "Together these used 23 vCPU-minutes."]}}